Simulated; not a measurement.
{"material": "amorphous Ge₂₁As₉Se₇₀", "family": "infrared chalcogenide glasses", "design": {"base": "Se", "second": "As", "second_percent": 9, "third": "Ge", "third_percent": 21, "fourth": null, "fourth_percent": 0}, "nominal_atomic_percent": {"As": 9.0, "Ge": 21.0, "Se": 70.0}, "method": "One cell of this glass, which learned potentials quenched from the melt and DFT then relaxed. One cell's values scatter about the glass's. The melts were cooled under a load, which was chosen to bring six trial glasses near their measured densities. So fast a quench leaves more disorder than a real glass has, and the composition may really crystallise or unmix. VASP then calculated the cells in r²SCAN+rVV10 at one k-point, without spin. A cell counts as relaxed if no force is over 0.15 eV/Å. A learned potential proposes how the ions follow a strain or a field, and directions in which it slides are pinned. That can leave one cell's modulus a fifth too high. The moduli are Voigt's averages, an upper bound. Neighbours are counted within 0.4 Å of the sum of their covalent radii but not across four-membered rings, and their means are over the atoms. The mean bond length averages each kind of bond's median. The formation energy is from the elements' crystals and molecules, whose runs had their own cutoff and k-meshes, with no correction. The electrons' responses are plain r²SCAN's. The spectrum is of independent electrons on a finer mesh, with the empty bands raised by HSE06's shift. Tauc's line is fitted where α is 100,000 to 400,000 per cm. The index is at 1550 nm, from that spectrum alone. The index leaves out the defects' absorption, below the Tauc gap or under 0.25 eV in r²SCAN. A nearly gapless cell's index can be a fifth from the others'.", "check_against_measurements": {"summary": "Against measurements on chalcogenide films and glasses, this method's mean error, and its root-mean-square error in a change, were: density 3% low and 4% (32 cases, and 1 with no value); Young's modulus 14% low and 20% (32 cases); index 7% high and 11% (18 cases); dielectric constant κ 4% high and 24% (8 cases, and 2 with no value); Tauc gap 22% low and 29% (27 cases). Over amorphous materials of all sorts, they were 1% high and 2% for 50 bond lengths, and 1% high and 13% for 53 coordination numbers. Between like materials the Tauc gap did no better than predicting no change. There were too few cases to judge dielectric constant κ. No formation energy or thermal conductivity was compared.", "properties": {"density": {"bar": "met", "least_change_taken_as_resolved": "10%"}, "Young's modulus": {"bar": "missed, with an error in a change of 20%, against a bar of 13% and 44% for predicting no change", "least_change_taken_as_resolved": "22%"}, "refractive index": {"bar": "missed, with an error in a change of 11%, against a bar of 3.5% and 22% for predicting no change", "least_change_taken_as_resolved": "13%"}, "mean bond length": {"bar": "missed, with an error in a change of 2.7% among films, against a bar of 2% and 22% for predicting no change", "least_change_taken_as_resolved": "4%"}, "mean coordination number": {"bar": "missed, with an error in a change of 13% (15% among films), against a bar of 10% and 69% for predicting no change", "least_change_taken_as_resolved": "17%"}}, "failed": {"Tauc gap, between like materials": "an error in a change of 29%, against a bar of 9% and 24% for predicting no change"}}, "atoms_in_the_cell": {"As": 8, "Ge": 21, "Se": 69}, "density_g_per_cm3": 4.197, "youngs_modulus_gpa": 13.27, "mean_coordination": 2.51, "mean_bond_length_angstrom": 2.386, "formation_energy_ev_per_atom": -0.134, "bulk_modulus_gpa": 11.01, "shear_modulus_gpa": 5.107, "failures": [], "structure_from_the_learned_potential": {"cubic_cell_side_angstrom": 14.344, "positions_angstrom": {"As": [[8.124, 11.934, 13.01], [5.012, 8.36, 3.593], [3.409, 2.188, 10.1], [6.984, 5.526, 4.786], [2.512, 4.198, 7.379], [11.087, 13.67, 0.053], [1.432, 11.259, 14.125], [3.161, 9.586, 10.653]], "Ge": [[14.298, 1.346, 8.192], [7.107, 2.132, 10.614], [9.182, 14.192, 4.743], [0.356, 8.961, 12.409], [7.094, 6.601, 0.517], [2.379, 12.318, 3.662], [9.217, 2.827, 5.024], [5.255, 4.478, 12.483], [5.255, 12.384, 0.711], [7.663, 8.718, 6.048], [3.755, 1.268, 4.035], [2.956, 5.017, 3.865], [1.863, 3.286, 13.314], [2.023, 14.074, 6.69], [13.617, 4.421, 1.149], [9.936, 4.329, 10.0], [10.196, 11.48, 6.395], [10.148, 5.232, 1.618], [12.865, 8.769, 9.326], [5.847, 10.187, 9.012], [10.13, 1.484, 12.252]], "Se": [[6.57, 6.461, 12.554], [12.08, 6.832, 8.178], [1.237, 4.359, 5.34], [0.734, 11.25, 11.801], [1.478, 14.013, 9.004], [10.595, 6.84, 14.272], [10.526, 12.323, 4.204], [12.19, 0.394, 12.528], [7.869, 4.535, 1.423], [11.525, 3.326, 1.395], [0.331, 11.107, 3.314], [2.177, 7.579, 11.889], [1.891, 0.202, 3.026], [10.459, 11.541, 13.432], [0.541, 9.353, 8.175], [4.601, 6.273, 5.187], [13.986, 6.056, 2.872], [6.991, 3.338, 5.74], [7.357, 8.63, 3.681], [4.297, 11.83, 9.455], [0.54, 3.614, 8.608], [4.007, 9.929, 12.908], [9.958, 9.136, 6.398], [0.678, 7.465, 6.811], [5.74, 0.164, 3.377], [2.351, 6.455, 8.18], [12.252, 11.917, 7.473], [8.107, 10.444, 9.8], [14.312, 0.643, 5.912], [5.306, 0.377, 1.077], [0.165, 9.297, 0.398], [4.571, 12.253, 12.791], [2.88, 11.993, 5.966], [10.38, 6.281, 3.782], [11.771, 10.878, 9.516], [3.803, 1.3, 6.393], [0.779, 2.616, 1.007], [7.623, 4.156, 9.49], [3.984, 11.111, 2.339], [4.23, 3.294, 2.889], [9.091, 1.483, 3.041], [12.619, 8.181, 11.599], [0.121, 4.195, 11.976], [12.18, 1.294, 9.299], [5.371, 0.856, 9.657], [8.845, 8.231, 0.684], [11.447, 3.364, 8.398], [2.789, 1.356, 12.324], [7.189, 13.141, 5.552], [13.332, 12.75, 2.385], [4.979, 7.41, 1.404], [6.551, 2.529, 12.892], [4.96, 8.161, 9.825], [7.595, 6.497, 6.879], [9.025, 0.649, 14.166], [5.867, 10.093, 6.618], [7.408, 11.399, 0.935], [3.545, 4.794, 14.072], [8.946, 0.657, 10.375], [10.037, 1.192, 6.498], [10.453, 3.842, 12.246], [1.875, 6.496, 2.291], [13.835, 5.782, 13.575], [4.284, 4.446, 10.32], [14.22, 13.15, 0.211], [10.969, 4.45, 5.109], [7.888, 9.712, 12.02], [8.406, 12.621, 7.512], [10.123, 6.672, 9.54]]}}, "structure_relaxed_by_dft": {"cubic_cell_side_angstrom": 14.416, "positions_angstrom": {"As": [[8.181, 11.945, 13.044], [4.918, 8.329, 3.672], [3.456, 2.27, 10.108], [7.106, 5.605, 4.707], [2.515, 4.262, 7.399], [11.142, 13.73, 0.028], [1.345, 11.259, 14.313], [3.187, 9.613, 10.893]], "Ge": [[14.368, 1.391, 8.246], [7.173, 2.207, 10.632], [9.222, 14.189, 4.726], [0.278, 8.991, 12.454], [7.089, 6.582, 0.583], [2.524, 12.419, 3.716], [9.395, 2.767, 5.016], [5.301, 4.504, 12.553], [5.328, 12.51, 0.8], [7.604, 8.788, 6.136], [3.857, 1.297, 4.06], [2.897, 5.097, 3.874], [1.906, 3.281, 13.334], [2.046, 14.186, 6.739], [13.678, 4.385, 1.045], [10.038, 4.361, 9.983], [10.191, 11.49, 6.379], [10.143, 5.205, 1.609], [12.914, 8.816, 9.371], [5.848, 10.244, 9.178], [10.186, 1.489, 12.255]], "Se": [[6.539, 6.541, 12.696], [12.18, 6.864, 8.201], [1.185, 4.504, 5.392], [0.766, 11.295, 11.933], [1.513, 14.155, 9.06], [10.559, 6.851, 14.365], [10.53, 12.291, 4.169], [12.229, 0.361, 12.544], [7.862, 4.468, 1.404], [11.561, 3.324, 1.383], [0.576, 11.127, 3.154], [2.077, 7.58, 11.926], [2.007, 0.205, 3.04], [10.514, 11.584, 13.498], [0.555, 9.422, 8.327], [4.607, 6.293, 5.188], [14.045, 5.937, 2.84], [7.182, 3.396, 5.661], [7.274, 8.693, 3.766], [4.337, 11.904, 9.65], [0.538, 3.662, 8.647], [3.957, 9.977, 13.194], [9.914, 9.148, 6.454], [0.769, 7.574, 6.911], [5.977, 0.518, 3.296], [2.441, 6.513, 8.232], [12.25, 11.952, 7.446], [8.154, 10.402, 9.862], [14.404, 0.672, 5.96], [5.349, 0.463, 1.043], [0.054, 9.262, 0.38], [4.499, 12.302, 13.008], [2.853, 12.082, 6.056], [10.153, 6.212, 3.833], [11.825, 10.937, 9.521], [3.843, 1.331, 6.421], [0.761, 2.571, 0.91], [7.718, 4.221, 9.492], [4.448, 11.379, 2.731], [4.173, 3.363, 2.923], [9.305, 1.433, 3.024], [12.569, 8.308, 11.665], [0.198, 4.227, 11.962], [12.225, 1.318, 9.325], [5.435, 0.944, 9.664], [8.847, 8.212, 0.823], [11.46, 3.333, 8.334], [2.827, 1.365, 12.313], [7.175, 13.194, 5.486], [13.508, 12.763, 2.454], [4.975, 7.446, 1.435], [6.62, 2.562, 12.919], [5.007, 8.218, 10.057], [7.607, 6.517, 6.851], [9.066, 0.662, 14.155], [5.806, 10.116, 6.769], [7.497, 11.546, 0.946], [3.573, 4.771, 14.141], [8.987, 0.704, 10.363], [10.052, 1.087, 6.531], [10.575, 3.841, 12.223], [1.833, 6.543, 2.268], [13.874, 5.767, 13.561], [4.305, 4.522, 10.404], [14.102, 13.092, 0.167], [11.069, 4.474, 5.097], [7.995, 9.696, 12.097], [8.39, 12.655, 7.451], [10.177, 6.706, 9.489]]}}, "run_times": ["melt and quench on a learned NEP in LAMMPS, and an anneal on PET-MAD-S 1.6, 6 runs (98 to 102 atoms): 1,160 to 1,791 s each on 4 vCPUs (AMD EPYC).", "r²SCAN+rVV10 relaxation in VASP, 6 runs (98 to 102 atoms): 426 to 1,219 s each on 16 vCPUs (AMD EPYC).", "r²SCAN response to a field in VASP, 4 runs (98 to 102 atoms): 933 to 2,775 s each on 16 vCPUs (AMD EPYC, Intel Xeon).", "r²SCAN+rVV10 force constants in VASP, 4 runs (98 to 102 atoms): 562 to 804 s each on 16 vCPUs (AMD EPYC, Intel Xeon).", "r²SCAN+rVV10 elastic constants in VASP, 6 runs (98 to 102 atoms): 815 to 1,258 s each on 16 vCPUs (AMD EPYC, Intel Xeon).", "HSE06 levels in VASP, 4 runs (98 to 102 atoms): 144 to 200 s each on 16 vCPUs (AMD EPYC).", "r²SCAN optical spectrum in VASP, 4 runs (98 to 102 atoms): 465 to 657 s each on 16 vCPUs (AMD EPYC)."]}